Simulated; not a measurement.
{"material": "amorphous Si₈₇B₁₃ oxynitride with 28% N", "family": "silicate glasses and oxynitrides", "design": {"base": "Si", "second": "B", "second_percent": 13, "third": null, "third_percent": 0, "fourth": null, "fourth_percent": 0, "nitrogen": 28}, "nominal_atomic_percent": {"B": 4.82, "N": 17.62, "O": 45.31, "Si": 32.25}, "method": "One cell of this glass, which learned potentials quenched from the melt and DFT then relaxed. One cell's values scatter about the glass's. Springs kept the hot anions from pairing. So fast a quench leaves more disorder than a real glass has, and the composition may really crystallise or unmix. VASP then calculated the cells in r²SCAN+rVV10 at one k-point, without spin. A cell counts as relaxed if no force is over 0.15 eV/Å. A learned potential proposes how the ions follow a strain or a field, and directions in which it slides are pinned. That can leave one cell's modulus a fifth too high. The moduli are Voigt's averages, an upper bound. Neighbours are counted within 1.32 times the cation's usual distance to its three nearest anions, and their means are over the cations. The mean bond length averages each kind of bond's median. The formation energy is from the elements' crystals and molecules, whose runs had their own cutoff and k-meshes, with no correction. The electrons' responses are plain r²SCAN's. The spectrum is of independent electrons on a finer mesh, with the empty bands raised by HSE06's shift. Tauc's line is fitted where α is 30,000 to 200,000 per cm, and no gap is given where it ends well below the cells' lowest transitions. The index is at 633 nm, from ε∞ in a finite field, with that spectrum's dispersion.", "check_against_measurements": {"summary": "Against measurements on dense films and bulk glasses of oxides and oxynitrides, this method's mean error, and its root-mean-square error in a change, were: density 1% low and 5% (45 cases); Young's modulus 18% low and 21% (29 cases); index 1% high and 3% (34 cases); dielectric constant κ 3% low and 37% (76 cases); Tauc gap 13% low and 23% (31 cases, and 1 with no value). Over amorphous materials of all sorts, they were 1% high and 2% for 50 bond lengths, and 1% high and 13% for 53 coordination numbers. No formation energy or thermal conductivity was compared.", "properties": {"density": {"bar": "met", "least_change_taken_as_resolved": "12%"}, "Young's modulus": {"bar": "missed, with an error in a change of 21% (23% among films), against a bar of 11% and 64% for predicting no change", "least_change_taken_as_resolved": "26%"}, "refractive index": {"bar": "missed, with an error in a change of 4.1% among films, against a bar of 3.5% and 19% for predicting no change", "least_change_taken_as_resolved": "7%"}, "dielectric constant κ": {"bar": "missed, with an error in a change of 37% (45% among films), against a bar of 15% and 90% for predicting no change", "least_change_taken_as_resolved": "57%"}, "Tauc gap": {"bar": "missed, with an error in a change of 23%, against a bar of 9% and 39% for predicting no change", "least_change_taken_as_resolved": "26%"}, "mean bond length": {"bar": "missed, with an error in a change of 2.7% among films, against a bar of 2% and 22% for predicting no change", "least_change_taken_as_resolved": "4%"}, "mean coordination number": {"bar": "missed, with an error in a change of 13% (15% among films), against a bar of 10% and 69% for predicting no change", "least_change_taken_as_resolved": "17%"}}}, "caution": "Some of these results are doubtful; see the notes after them.", "atoms_in_the_cell": {"B": 5, "N": 17, "O": 44, "Si": 31}, "density_g_per_cm3": 2.421, "youngs_modulus_gpa": 89.608, "mean_coordination": 3.861, "mean_bond_length_angstrom": 1.64, "formation_energy_ev_per_atom": -2.26, "static_dielectric_constant": 4.74, "refractive_index": 1.617, "tauc_gap_ev": 5.594, "bulk_modulus_gpa": 58.288, "shear_modulus_gpa": 36.022, "electronic_dielectric_constant": 2.57, "hse06_gap_between_levels_at_gamma_ev": 3.781, "failures": [], "structure_from_the_learned_potential": {"cubic_cell_side_angstrom": 10.864, "positions_angstrom": {"B": [[0.324, 9.538, 2.412], [1.362, 3.722, 5.375], [3.602, 10.539, 7.231], [10.786, 4.269, 10.295], [6.665, 7.939, 5.987]], "N": [[1.714, 9.084, 0.006], [5.398, 10.52, 3.935], [3.906, 3.36, 1.979], [3.476, 0.356, 8.445], [4.141, 0.091, 5.988], [4.403, 3.073, 7.394], [5.621, 5.569, 2.376], [6.571, 4.589, 6.255], [4.767, 1.868, 10.343], [0.557, 4.898, 5.747], [2.044, 6.542, 4.585], [2.448, 2.912, 8.932], [6.352, 0.334, 1.357], [3.389, 7.346, 2.148], [1.183, 9.814, 8.554], [1.411, 8.661, 2.763], [6.624, 3.072, 1.274]], "O": [[3.723, 8.502, 4.594], [0.11, 2.952, 10.408], [10.296, 7.652, 10.077], [8.586, 5.014, 7.493], [3.171, 9.184, 7.134], [5.718, 8.834, 6.309], [8.324, 4.618, 2.506], [1.224, 7.41, 7.103], [1.271, 6.608, 0.769], [7.288, 7.224, 6.947], [6.97, 7.78, 4.662], [3.652, 0.779, 1.634], [8.635, 2.825, 5.693], [5.652, 2.218, 5.111], [0.131, 10.812, 2.87], [10.724, 5.558, 3.009], [0.759, 9.7, 5.873], [1.683, 3.814, 4.009], [3.299, 1.648, 3.958], [10.334, 9.095, 1.421], [5.837, 8.495, 2.115], [1.291, 2.025, 2.006], [10.19, 2.327, 3.653], [7.212, 5.563, 0.24], [9.59, 10.117, 7.403], [9.388, 8.704, 5.037], [0.625, 5.153, 9.46], [1.94, 2.908, 6.267], [0.051, 1.388, 8.418], [7.667, 1.666, 3.442], [7.869, 9.699, 3.078], [9.195, 1.492, 1.43], [1.741, 0.825, 10.383], [4.874, 4.496, 10.523], [9.358, 0.401, 5.148], [5.094, 7.052, 0.081], [4.069, 10.067, 10.592], [8.822, 5.375, 4.877], [9.986, 10.294, 10.037], [10.025, 5.052, 0.287], [8.754, 7.198, 2.931], [4.411, 4.346, 4.674], [6.134, 5.852, 8.732], [2.776, 5.283, 7.169]], "Si": [[8.912, 1.786, 4.492], [3.935, 1.965, 8.786], [1.677, 6.117, 6.278], [0.974, 5.311, 4.104], [5.823, 5.783, 10.279], [2.624, 7.845, 3.648], [10.009, 9.969, 5.838], [8.274, 8.382, 3.913], [1.561, 9.003, 7.15], [5.276, 3.547, 5.97], [0.109, 6.285, 10.564], [6.323, 9.982, 2.613], [5.003, 7.171, 1.712], [2.782, 3.676, 7.462], [7.541, 1.628, 1.794], [5.019, 3.162, 0.549], [7.086, 5.72, 7.469], [2.03, 7.974, 1.253], [4.551, 4.45, 3.09], [4.771, 0.437, 0.487], [10.633, 1.455, 2.347], [4.621, 1.028, 4.683], [9.155, 5.701, 3.341], [4.746, 9.556, 5.224], [1.103, 2.033, 9.501], [2.879, 1.955, 2.418], [8.288, 4.35, 6.003], [7.023, 4.716, 1.606], [10.586, 10.663, 8.569], [2.5, 10.304, 9.797], [10.82, 9.075, 10.725]]}}, "structure_relaxed_by_dft": {"cubic_cell_side_angstrom": 10.858, "positions_angstrom": {"B": [[0.326, 9.538, 2.425], [1.37, 3.692, 5.364], [3.604, 10.543, 7.23], [10.765, 4.26, 10.284], [6.671, 7.943, 5.988]], "N": [[1.711, 9.078, 0.013], [5.399, 10.523, 3.937], [3.877, 3.38, 1.979], [3.479, 0.35, 8.45], [4.147, 0.1, 5.991], [4.411, 3.074, 7.402], [5.61, 5.571, 2.373], [6.575, 4.594, 6.254], [4.76, 1.867, 10.344], [0.578, 4.877, 5.723], [2.043, 6.534, 4.583], [2.444, 2.904, 8.928], [6.348, 0.335, 1.358], [3.382, 7.329, 2.151], [1.189, 9.8, 8.545], [1.408, 8.653, 2.771], [6.598, 3.07, 1.293]], "O": [[3.735, 8.487, 4.591], [0.097, 2.944, 10.396], [10.279, 7.652, 10.068], [8.588, 5.015, 7.499], [3.175, 9.18, 7.118], [5.718, 8.835, 6.307], [8.313, 4.606, 2.516], [1.216, 7.405, 7.088], [1.267, 6.593, 0.76], [7.301, 7.227, 6.943], [6.973, 7.784, 4.659], [3.647, 0.787, 1.643], [8.629, 2.823, 5.704], [5.657, 2.231, 5.103], [0.118, 10.809, 2.887], [10.725, 5.547, 2.997], [0.773, 9.701, 5.856], [1.691, 3.79, 3.982], [3.297, 1.652, 3.961], [10.338, 9.095, 1.423], [5.824, 8.496, 2.128], [1.283, 2.023, 1.994], [10.186, 2.333, 3.663], [7.207, 5.549, 0.241], [9.594, 10.084, 7.391], [9.401, 8.696, 5.011], [0.604, 5.153, 9.437], [1.962, 2.893, 6.259], [0.054, 1.382, 8.395], [7.659, 1.666, 3.446], [7.872, 9.694, 3.067], [9.188, 1.507, 1.435], [1.734, 0.823, 10.376], [4.864, 4.503, 10.52], [9.347, 0.399, 5.152], [5.099, 7.062, 0.084], [4.062, 10.053, 10.603], [8.844, 5.372, 4.88], [9.98, 10.294, 10.024], [10.008, 5.051, 0.288], [8.748, 7.184, 2.916], [4.409, 4.358, 4.687], [6.125, 5.86, 8.724], [2.774, 5.278, 7.168]], "Si": [[8.903, 1.786, 4.496], [3.935, 1.962, 8.79], [1.671, 6.104, 6.274], [0.99, 5.292, 4.084], [5.818, 5.787, 10.274], [2.622, 7.843, 3.652], [10.014, 9.96, 5.822], [8.275, 8.373, 3.895], [1.568, 8.996, 7.137], [5.277, 3.553, 5.972], [0.098, 6.281, 10.55], [6.323, 9.984, 2.612], [5.002, 7.171, 1.716], [2.789, 3.669, 7.463], [7.527, 1.633, 1.796], [4.998, 3.167, 0.556], [7.087, 5.725, 7.468], [2.025, 7.958, 1.255], [4.521, 4.472, 3.098], [4.765, 0.437, 0.495], [10.624, 1.459, 2.352], [4.624, 1.038, 4.685], [9.157, 5.689, 3.337], [4.742, 9.557, 5.222], [1.097, 2.028, 9.492], [2.869, 1.97, 2.424], [8.292, 4.353, 6.006], [7.013, 4.71, 1.613], [10.585, 10.651, 8.553], [2.503, 10.293, 9.804], [10.809, 9.075, 10.72]]}}, "notes_on_the_results": {"known_limit": "Over the 6 cells of amorphous Si₈₇B₁₃ oxynitride with 28% N, 3 of the 28 B atoms have only two neighbours. The learned potential's fast quench often leaves such atoms, so boron's coordination here, and the properties that depend on it, needn't be a real glass's."}, "run_times": ["melt and quench on the learned potential PET-MAD-S 1.6 (with VASP's single points, to correct its pressure), 6 runs (97 to 100 atoms): 3,587 to 6,885 s each on 4 vCPUs (AMD EPYC).", "r²SCAN+rVV10 relaxation in VASP, 6 runs (97 to 100 atoms): 140 to 792 s each on 16 vCPUs (AMD EPYC, Intel Xeon).", "r²SCAN response to a field in VASP, 4 runs (97 to 100 atoms): 593 to 1,117 s each on 16 vCPUs (AMD EPYC, Intel Xeon).", "r²SCAN response to a field in VASP (again, by damped steps, as the Born charges had missed their sum rule), 2 runs (97 atoms): 839 to 983 s each on 16 vCPUs (AMD EPYC, Intel Xeon).", "r²SCAN+rVV10 force constants in VASP, 4 runs (97 to 100 atoms): 400 to 766 s each on 16 vCPUs (AMD EPYC).", "r²SCAN+rVV10 elastic constants in VASP, 6 runs (97 to 100 atoms): 524 to 1,467 s each on 16 vCPUs (AMD EPYC, Intel Xeon).", "HSE06 levels in VASP, 4 runs (97 to 100 atoms): 55 to 222 s each on 16 vCPUs (AMD EPYC, Intel Xeon).", "r²SCAN optical spectrum in VASP, 4 runs (97 to 100 atoms): 308 to 654 s each on 16 vCPUs (AMD EPYC, Intel Xeon)."]}